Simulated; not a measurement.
{"formula": "Zr2CoRhSb2", "space_group": "Pm", "property": "band gap", "method": {"name": "HSE06, without phonons or spin–orbit coupling, but for the values that name the coupling", "program": "dft", "known_error": "In our tests on eight compounds of Cr, Fe, Co or Ni without moments, HSE06's gap was always wider than the measured one, by 0.5 to 2.3 eV, about as much as it lay above plain r²SCAN's."}, "notes": ["In our tests on eight semiconductors of Ru or Ir, HSE06's gaps were 0.3 eV wider than measured on average, and r²SCAN's were the nearer in six.", "The change that spin–orbit coupling makes to the gap is from HSE06 made self-consistent with it.", "Coordinates of k are in the reciprocal axes of the conventional cell.", "The remaining notes are on the crystal's structure and ground state.", "r²SCAN puts the magnetic metals Cr, Fe and Co too low in energy beside many of their compounds, so one that has been made can seem unstable, most of all where that element is among its competing phases."], "values": {"band_gap_eV": 1.24, "gap_type": "indirect", "valence_top_at": "Γ", "conduction_bottom_at": "zone-boundary point k = (0.5, 0.5, −0.5)", "least_direct_gap_eV": 1.35, "least_direct_gap_at": "Γ", "band_gap_with_spin_orbit_eV": 1.2, "least_direct_gap_with_spin_orbit_eV": 1.31}, "structure": {"cell": {"a": 7.583, "b": 4.37, "c": 14.507, "beta": 99.89}, "sites": [["Zr", "1a", 0, 0, 0], ["Zr", "1a", 0.2429, 0, 0.7488], ["Zr", "1a", 0.4907, 0, 0.4906], ["Zr", "1a", 0.7512, 0, 0.2493], ["Zr", "1b", 0.2388, 0.5, 0.248], ["Zr", "1b", 0.4859, 0.5, 0.9961], ["Zr", "1b", 0.7419, 0.5, 0.7458], ["Zr", "1b", 0.9916, 0.5, 0.49], ["Co", "1a", 0.0573, 0, 0.1862], ["Co", "1a", 0.3036, 0, 0.9351], ["Co", "1a", 0.8063, 0, 0.4308], ["Co", "1b", 0.3035, 0.5, 0.4303], ["Rh", "1a", 0.554, 0, 0.6821], ["Rh", "1b", 0.0547, 0.5, 0.6829], ["Rh", "1b", 0.5566, 0.5, 0.1851], ["Rh", "1b", 0.8063, 0.5, 0.9353], ["Sb", "1a", 0.1195, 0, 0.3706], ["Sb", "1a", 0.3625, 0, 0.1212], ["Sb", "1a", 0.6112, 0, 0.8736], ["Sb", "1a", 0.8658, 0, 0.614], ["Sb", "1b", 0.1235, 0.5, 0.8738], ["Sb", "1b", 0.3642, 0.5, 0.614], ["Sb", "1b", 0.6186, 0.5, 0.3738], ["Sb", "1b", 0.8756, 0.5, 0.1249]], "relaxed_in": "r²SCAN", "starting_structure": "a calculated one from the Open Quantum Materials Database"}, "ground_state": {"method": "r²SCAN", "program": "dft", "energy_above_hull_meV_per_atom": 12, "band_gap_eV": 1.02, "band_gap_with_spin_orbit_eV": 0.99, "magnetic_order": "none"}, "run_times": {"this_property": ["HSE06 single point with band energies (24 atoms, 36 k-points, bands at 5 k-points): 54 s on 32 vCPUs (AMD EPYC).", "HSE06 single point with band energies (24 atoms, 8 k-points, bands at 1 k-point): 30 s on 16 vCPUs (AMD EPYC).", "HSE06+SOC single point with band energies (24 atoms, 8 k-points, bands at 1 k-point): 2.8 min on 32 vCPUs (AMD EPYC).", "Together these used 2.1 vCPU-hours."]}}